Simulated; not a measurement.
{"formula": "CsPdF3", "space_group": "Pm-3m", "property": "electric field gradients and quadrupole couplings", "method": {"name": "r²SCAN", "program": "dft", "known_error": "In our tests on 74 crystals, none a known magnet or with a U, 83 quadrupole couplings lay typically 10% from the measured ones, but small ones can be far off, and in four salts with nearly degenerate d orbitals Fe's Mössbauer splittings were mostly 1.6 to 3 times too large."}, "notes": ["The gradients are for atoms at rest. Vzz is the tensor's principal value of largest size.", "The gradients are those of the magnetic state, whose order, uneven filling of the orbitals or slight distortion can give a site a gradient or an asymmetry that the structure's symmetry forbids. Where it makes a site's atoms differ, the largest is given.", "The remaining notes are on the crystal's structure and ground state.", "r²SCAN can choose the wrong magnetic order, or give one to a crystal that really has none."], "caution": "The crystal's structure or ground state is in some doubt; see the notes after the results.", "structure": {"cell": {"a": 4.37}, "sites": [["Cs", "1a", 0, 0, 0], ["Pd", "1b", 0.5, 0.5, 0.5], ["F", "3c", 0, 0.5, 0.5]], "relaxed_in": "r²SCAN", "starting_structure": "a calculated one from the Open Quantum Materials Database"}, "values": {"sites": {"Cs": {"Vzz_1e21_V_per_m2": 0.0}, "Pd": {"Vzz_1e21_V_per_m2": 0.0}, "F": {"Vzz_1e21_V_per_m2": 15.6, "asymmetry": 0.0, "Vzz_axis": "along ⟨100⟩ (towards a neighbouring Pd)"}}}, "ground_state": {"method": "r²SCAN", "program": "dft", "energy_above_hull_meV_per_atom": 0, "magnetic_order": "antiferromagnetic"}, "notes_on_the_results": {"notes": ["Among the atoms of F, Vzz lies along 3 different directions.", "By Löwdin's projections, F's p orbital along the axis of Vzz holds 1.74 electrons, and the two across it 1.93 each on average. These counts move charge from anions to cations, so they compare only between sites with like neighbours, and to about 0.03 electron. In our tests an imbalance of under 0.2 electron followed the gradient poorly.", "The remaining notes are on the crystal's structure and ground state.", "Without a U, the gap in r²SCAN of a compound with moments on an open d shell can be several times too narrow."]}, "run_times": {"this_property": ["r²SCAN single point with electric field gradients (10 atoms, 6×6×6 k-mesh, spin-polarised): 9 s on 4 vCPUs (Intel Xeon).", "r²SCAN single point (10 atoms, 6×6×6 k-mesh, spin-polarised): 11 s on 4 vCPUs (Intel Xeon).", "Together these used 80 vCPU-seconds."]}}